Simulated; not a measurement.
{"formula": "BaMnSi2S6", "space_group": "C2/c", "property": "effective masses", "method": {"name": "r²SCAN without spin–orbit coupling or phonons, as the bare bands' conductivity masses, averaged over each edge's carriers at 300 K", "program": "The DFT code and BoltzTraP2 26.3.1", "known_error": "We have no test on magnets or on bands as narrow as its holes', whose masses depend strongly on the functional, and whose real carriers often hop as small polarons."}, "notes": ["A carrier's mass is the harmonic mean over directions.", "The distance to the next band is the least at one k-point, among the states within 0.1 eV of the edge.", "The moments are held in their order, which a real crystal may have lost at 300 K. Another order, even of nearly the same energy, can halve or double a heavy mass.", "The remaining notes are on the crystal's structure and ground state.", "r²SCAN can choose the wrong magnetic order, or give one to a crystal that really has none."], "caution": "The crystal's structure or ground state is in some doubt; see the notes after the results.", "values": {"electron_mass_mₑ": 1.6, "electron_masses_by_direction_mₑ": {"at 4° from c": 0.68, "along b": 3.3, "at 4° from the normal to the bc plane": 8.4}, "electron_density_of_states_mass_mₑ": 3.1, "effective_density_of_conduction_states_at_300_K_per_cm3": 1.4e+20, "distance_to_the_next_conduction_band_of_its_spin_eV": 0.0, "hole_mass_mₑ": 3.9, "hole_masses_by_direction_mₑ": {"at 8° from a": 2.3, "at 8° from the normal to the ab plane": 4.7, "along b": 8.9}, "hole_density_of_states_mass_mₑ": 3.5, "effective_density_of_valence_states_at_300_K_per_cm3": 1.6e+20, "distance_to_the_next_valence_band_of_its_spin_eV": 0.0}, "structure": {"cell": {"a": 12.43, "b": 11.466, "c": 6.672, "beta": 107.33}, "sites": [["Ba", "4e", 0, 0.1928, 0.25], ["Mn", "4e", 0, 0.607, 0.25], ["Si", "8f", 0.2181, 0.0903, 0.7738], ["S", "8f", 0.1071, 0.4285, 0.1364], ["S", "8f", 0.1383, 0.0276, 0.0062], ["S", "8f", 0.1583, 0.2586, 0.696]], "relaxed_in": "r²SCAN", "starting_structure": "a calculated one from the Alexandria database"}, "ground_state": {"method": "r²SCAN", "program": "dft", "energy_above_hull_meV_per_atom": 73, "magnetic_order": "antiferromagnetic"}, "notes_on_the_results": {"notes": ["The magnetic cell is twice as large as the crystal's primitive cell. That folds the bands, so the next band can be the same one, brought from another wavevector.", "The remaining notes are on the crystal's structure and ground state.", "Without a U, the gap in r²SCAN of a compound with moments on an open d shell can be several times too narrow."]}, "run_times": {"this_property": ["r²SCAN single point with band energies, 9 runs (40 atoms, 54 k-points, spin-polarised): from 27 s (bands at 1 k-point) to 3.6 min (bands at 160 k-points) on 16 vCPUs (AMD EPYC), summing to 23 min.", "BoltzTraP2, band interpolation and Boltzmann transport (40 atoms, 20 bands, 683 irreducible k-points): 12 s on 4 vCPUs (Intel Xeon).", "Together these used 6.2 vCPU-hours."]}}